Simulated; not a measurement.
{"subject": "Diffusion of As along the coincidence interface of Cu(111) with Ti-terminated TiN(111)", "series": ["Solutes and the host's own atoms diffusing along the coincidence interface of Cu(111) with Ti-terminated TiN(111), in which the moving element changes", "Diffusion of As along interfaces of Cu (fcc), in which the liner or cap changes"], "method": "Plane-wave PAW r²SCAN, at a cutoff of 510 eV, with no spin–orbit coupling, zero-point energy, tunnelling or entropy. The periodic cell has 147 sites and one defect, 8.8 Å from its images. Its size is fixed, as are the atoms at its second interface, 14.7 Å away through the Cu and 9.6 Å on the other side. The perfect crystal's cell has 108 sites, and meshes that are about as dense. A learned potential proposed the defect's forms and the hops between them, some of several atoms at once, from 4.5 Å into the Cu, where heights are negative, to 1.0 Å beyond the interface. The guest wasn't tried on the sites of the TiN or inside that, where it may lie lower. An optimiser of ours then relaxed on r²SCAN's forces the forms that might be lowest, and the forms and saddles of the lowest routes, aiming at 0.03 eV/Å, on 6 k-points and with a Gaussian smearing of 0.25 eV. Those runs had no spin. It passed by those of the host's hops that the potential, corrected by the case's DFT results, put about 0.3 eV or more under their route's top. For some lesser hop it found only a path that stays under the route's top, and no saddle. Hops in which atoms pass from site to site in a ring round the cell were left out. Each relaxed hop was traced from end to end, in steps that move no atom by more than about 1 Å, so a short one may have no points but its ends and its top. No frequencies were calculated. Each energy is a single point on 35 k-points, with a search for lower electronic states, extrapolated from a smearing of 0.15 eV. There the program solves a few k-points and interpolates to the rest, and the search's trials take a coarser mesh. The other methods are such single points on r²SCAN's deciding structures, on 35 k-points, scaled to their own volume of Cu: PBEsol (480 eV, lengths × 0.9964) and RPBE (480 eV, lengths × 1.0269). Lengths, charges and moments are r²SCAN's. A route is a chain of hops that carries As on without end, at least partly along the named direction, and its migration barrier is its highest point over that defect's lowest form. A guest and its vacancy or extra atom travel together, within about half the cell's width, so routes on which they part are left out. Each activation energy counts from the lowest state in its own cell, so where the interface binds the mover it can have a higher one than the crystal and still carry more. An activation energy adds the cost of forming that defect from the lowest state of As in the same cell, with the host's atoms taken from or given to the perfect crystal.", "known_errors": "In random cases without a gap, a second search, twice as hard and on another potential, changed the easiest direction's value by 0.03 eV on average (2% of the mean value), and by over 0.1 eV in 4 of 32, and the other direction's by 0.02 eV on average (1% of the mean value), and by over 0.1 eV in 3 of 32. In tests, mostly of metals' grain boundaries, a new search in a cell of about twice the area changed the easiest direction's value by 0.15 eV on average (8% of the mean value), and by over 0.1 eV in 7 of 12, and the other direction's by 0.13 eV on average (6% of the mean value), and by over 0.1 eV in 3 of 11. One ordered boundary or interface at 0 K isn't a real one, which is more disordered and has many routes.", "lab_check": "This sort missed its lab check, of activation energies along wires' interfaces. Differences between liners or caps were off by 0.39 eV, or 128% of their measured size. Real liners and caps are often amorphous, and ours are crystals.", "clean_interface": {"method": "r²SCAN", "surface_cells_of_wire_and_partner": [4, 3], "angle_between_their_shortest_lattice_vectors_deg": 30.0, "wire_strain_percent": 0, "partner_principal_strains_percent": [-2.4, -2.4], "wire_thickness_A": 14.7, "partner_thickness_A": 9.6, "wire_atoms_in_a_full_layer": 12, "wire_atoms_added_at_the_interface": 0, "wires_outer_layers": [{"atoms": 12, "spacing_from_the_partners_first_layer_A": 2.27}], "pairs_across_the_interface": {"Cu-N": {"shortest_A": 3.52}, "Cu-Ti": {"shortest_A": 2.5, "within_3.5_A": {"pairs_per_nm2": 54.2, "mean_A": 2.87}}}, "work_of_separation_J_m2": 3.65, "work_of_parting_one_layer_within_the_wire_J_m2": 3.0, "found_by": "learned potentials' searches over translations and the number of the wire's atoms, with the lowest forms relaxed in r²SCAN. The orientation and termination were chosen, and the interface was kept sharp."}, "in_the_perfect_crystal": [{"defect": "As on a site", "searched": {"PET-MAD": {"starts": 5, "forms": 1}, "r²SCAN": {"forms": 1}}, "forms": [{"form": "A", "As": {"neighbours_A": {"Cu": [2.56, 2.57, 2.57, 2.57, 2.57, 2.57, 2.57, 2.57, 2.57, 2.57, 2.57, 2.57]}, "next_atom_beyond_those_A": 3.6, "Voronoi_volume_A3": 12.0, "from_the_nearest_Cu_site_A": 0.0, "Bader_charge_e": -0.37}, "over_the_lowest_form_eV": {"r²SCAN": 0.0}}], "lowest_form_over_the_lowest_state_of_As_here_eV": {"r²SCAN": 0.0, "PBEsol": 0.0, "RPBE": 0.0}}, {"defect": "As in place of Cu, with one Cu vacancy", "searched": {"PET-MAD": {"starts": 20, "forms": 5, "paths": 10}, "r²SCAN": {"forms": 1, "paths": 2, "further_tops_looked_at": 1}}, "forms": [{"form": "A", "As": {"neighbours_A": {"Cu": [2.51, 2.51, 2.51, 2.51, 2.56, 2.56, 2.6, 2.6, 2.6, 2.6, 2.61]}, "next_atom_beyond_those_A": 3.53, "Voronoi_volume_A3": 12.9, "from_the_nearest_Cu_site_A": 0.09, "Bader_charge_e": -0.37}, "emptiest_Cu_site_before_it_was_emptied": {"neighbours_A": {"Cu": [2.53, 2.53, 2.53, 2.53, 2.53, 2.53, 2.53, 2.53, 2.53, 2.53, 2.53, 2.53]}, "next_atom_beyond_those_A": 3.58, "Voronoi_volume_A3": 11.4}, "nearest_atom_to_that_site_now_A": 2.44, "As_to_that_A": 2.44, "over_the_lowest_form_eV": {"r²SCAN": 0.0}}], "lowest_form_over_the_lowest_state_of_As_here_eV": {"r²SCAN": 0.84, "PBEsol": 0.96, "RPBE": 0.75}, "main_hops": [{"hop": 1, "between_forms": ["A", "A"], "atoms_that_move_A": [["As", 2.36]], "As_at_the_top": {"neighbours_A": {"Cu": [2.33, 2.33, 2.34, 2.34, 2.77, 2.77, 2.77, 2.78]}, "next_atom_beyond_those_A": 3.34, "Voronoi_volume_A3": 14.7, "Bader_charge_e": -0.25}, "top_over_its_two_ends_eV": {"r²SCAN": [0.58, 0.58]}, "top_over_the_lowest_form_eV": {"r²SCAN": 0.58}}, {"hop": 2, "between_forms": ["A", "A"], "atoms_that_move_A": [["Cu", 2.52]], "Cu_at_the_top": {"neighbours_A": {"Cu": [2.32, 2.35, 2.36, 2.69, 2.7, 2.79, 2.79], "As": [2.33]}, "next_atom_beyond_those_A": 3.29, "Voronoi_volume_A3": 14.6, "Bader_charge_e": 0.12}, "top_over_its_two_ends_eV": {"r²SCAN": [0.8, 0.8]}, "top_over_the_lowest_form_eV": {"r²SCAN": 0.8}}], "lowest_route_in_any_direction": {"hops_in_a_repeat": 4, "repeat_A": 2.53, "highest_hop": 2, "migration_barrier_eV": {"r²SCAN": 0.8, "PBEsol": 0.82, "RPBE": 0.68}}}, {"defect": "As as an interstitial, or on a site beside an interstitial Cu atom", "not_calculated": "The learned potential put this defect's forms, and any routes that it found, over 1 eV above another's."}], "at_the_interface": [{"defect": "As on a site", "searched": {"PET-MAD": {"starts": 20, "forms": 4}, "r²SCAN": {"forms": 2}}, "forms": [{"form": "A", "As": {"height_A": -0.98, "neighbours_A": {"Cu": [2.41, 2.41, 2.42, 2.7, 2.71, 2.71, 2.71, 2.71, 2.71], "Ti": [2.69, 2.69, 2.7]}, "next_atom_beyond_those_A": 3.68, "Voronoi_volume_A3": 12.6, "from_the_nearest_Cu_site_A": 0.08}, "over_the_lowest_form_eV": {"r²SCAN": 0.0}}], "lowest_form_over_the_lowest_state_of_As_here_eV": {"r²SCAN": 0.0, "PBEsol": 0.0, "RPBE": 0.0}}, {"defect": "As in place of Cu, with one Cu vacancy", "searched": {"PET-MAD": {"starts": 96, "forms": 67, "paths": 140}, "r²SCAN": {"forms": 11, "paths": 10, "further_tops_looked_at": 14}}, "forms": [{"form": "A", "As": {"height_A": -1.02, "neighbours_A": {"Cu": [2.45, 2.45, 2.45, 2.53, 2.53, 2.53], "Ti": [2.67, 2.67, 2.68]}, "next_atom_beyond_those_A": 3.62, "Voronoi_volume_A3": 13.5, "from_the_nearest_Cu_site_A": 0.04, "Bader_charge_e": -0.89}, "emptiest_Cu_site_before_it_was_emptied": {"height_A": -1.06, "neighbours_A": {"Cu": [2.4, 2.4, 2.4, 2.6, 2.6, 2.6, 2.66, 2.66, 2.66], "Ti": [2.75, 2.75, 2.75]}, "next_atom_beyond_those_A": 3.63, "Voronoi_volume_A3": 12.3}, "nearest_atom_to_that_site_now_A": 1.46, "As_to_that_A": 5.05, "host_atoms_well_off_their_sites": 3, "over_the_lowest_form_eV": {"r²SCAN": 0.0}}, {"form": "B", "As": {"height_A": -0.95, "neighbours_A": {"Cu": [2.48, 2.49, 2.53, 2.54, 2.55, 2.71, 2.85, 2.95], "Ti": [2.59, 2.61, 2.97]}, "next_atom_beyond_those_A": 3.44, "Voronoi_volume_A3": 14.1, "from_the_nearest_Cu_site_A": 0.5, "Bader_charge_e": -0.85}, "emptiest_Cu_site_before_it_was_emptied": {"height_A": -1.16, "neighbours_A": {"Cu": [2.4, 2.49, 2.53, 2.53, 2.54, 2.54, 2.54, 2.59, 2.66], "Ti": [2.5]}, "next_atom_beyond_those_A": 3.12, "Voronoi_volume_A3": 12.5}, "nearest_atom_to_that_site_now_A": 1.93, "As_to_that_A": 1.93, "over_the_lowest_form_eV": {"r²SCAN": 0.01}}, {"form": "C", "As": {"height_A": -1.02, "neighbours_A": {"Cu": [2.45, 2.45, 2.46, 2.53, 2.53, 2.54], "Ti": [2.67, 2.67, 2.68]}, "next_atom_beyond_those_A": 3.63, "Voronoi_volume_A3": 13.5, "from_the_nearest_Cu_site_A": 1.47, "Bader_charge_e": -0.89}, "emptiest_Cu_site_before_it_was_emptied": {"height_A": -1.16, "neighbours_A": {"Cu": [2.4, 2.49, 2.53, 2.53, 2.54, 2.54, 2.54, 2.59, 2.66], "Ti": [2.5]}, "next_atom_beyond_those_A": 3.12, "Voronoi_volume_A3": 12.5}, "nearest_atom_to_that_site_now_A": 1.48, "As_to_that_A": 3.94, "host_atoms_well_off_their_sites": 7, "over_the_lowest_form_eV": {"r²SCAN": 0.01}}, {"form": "D", "As": {"height_A": -0.97, "neighbours_A": {"Cu": [2.38, 2.45, 2.46, 2.48, 2.7, 2.89], "Ti": [2.51, 2.63]}, "next_atom_beyond_those_A": 3.09, "Voronoi_volume_A3": 13.9, "from_the_nearest_Cu_site_A": 0.68, "Bader_charge_e": -0.77}, "emptiest_Cu_site_before_it_was_emptied": {"height_A": -1.06, "neighbours_A": {"Cu": [2.4, 2.4, 2.4, 2.6, 2.6, 2.6, 2.66, 2.66, 2.66], "Ti": [2.75, 2.75, 2.75]}, "next_atom_beyond_those_A": 3.63, "Voronoi_volume_A3": 12.3}, "nearest_atom_to_that_site_now_A": 1.34, "As_to_that_A": 3.75, "host_atoms_well_off_their_sites": 4, "over_the_lowest_form_eV": {"r²SCAN": 0.23}}, {"form": "E", "As": {"height_A": -0.99, "neighbours_A": {"Cu": [2.42, 2.43, 2.46, 2.54, 2.58, 2.68, 2.78, 2.99], "Ti": [2.56, 2.8, 2.8]}, "next_atom_beyond_those_A": 3.31, "Voronoi_volume_A3": 13.4, "from_the_nearest_Cu_site_A": 0.97, "Bader_charge_e": -0.74}, "emptiest_Cu_site_before_it_was_emptied": {"height_A": -1.06, "neighbours_A": {"Cu": [2.4, 2.4, 2.4, 2.6, 2.6, 2.6, 2.66, 2.66, 2.66], "Ti": [2.75, 2.75, 2.75]}, "next_atom_beyond_those_A": 3.63, "Voronoi_volume_A3": 12.3}, "nearest_atom_to_that_site_now_A": 1.43, "As_to_that_A": 1.49, "host_atoms_well_off_their_sites": 2, "over_the_lowest_form_eV": {"r²SCAN": 0.39}}, {"form": "F", "As": {"height_A": -1.01, "neighbours_A": {"Cu": [2.42, 2.48, 2.53, 2.6, 2.63, 2.69, 2.75, 2.76, 2.77], "Ti": [2.53, 2.74]}, "next_atom_beyond_those_A": 3.09, "Voronoi_volume_A3": 13.2, "from_the_nearest_Cu_site_A": 0.47, "Bader_charge_e": -0.74}, "emptiest_Cu_site_before_it_was_emptied": {"height_A": -1.16, "neighbours_A": {"Cu": [2.4, 2.49, 2.53, 2.53, 2.54, 2.54, 2.54, 2.59, 2.66], "Ti": [2.5]}, "next_atom_beyond_those_A": 3.12, "Voronoi_volume_A3": 12.5}, "nearest_atom_to_that_site_now_A": 1.91, "As_to_that_A": 3.76, "over_the_lowest_form_eV": {"r²SCAN": 0.56}}], "lowest_form_over_the_lowest_state_of_As_here_eV": {"r²SCAN": 0.47, "PBEsol": 0.62, "RPBE": 0.51}, "main_hops": [{"hop": 1, "between_forms": ["D", "one that isn't listed"], "atoms_that_move_A": [["Cu", 1.25], ["Cu", 1.16], ["Cu", 1.08], ["Cu", 1.04], ["Cu", 1.0]], "Cu_at_the_top": {"height_A": -1.05, "neighbours_A": {"As": [2.4], "Cu": [2.43, 2.43, 2.45, 2.61, 2.67, 2.99], "Ti": [2.71, 2.74, 2.81]}, "next_atom_beyond_those_A": 3.11, "Voronoi_volume_A3": 13.4, "Bader_charge_e": -0.3}}, {"hop": 2, "between_forms": ["D", "F"], "atoms_that_move_A": [["Cu", 1.66], ["Cu", 1.59], ["Cu", 1.43], ["Cu", 1.31], ["Cu", 1.22], ["As", 1.01], ["Cu", 0.97]], "As_at_the_top": {"height_A": -1.02, "neighbours_A": {"Cu": [2.41, 2.42, 2.45, 2.48, 2.6, 2.79, 2.92], "Ti": [2.55, 2.69, 3.01]}, "next_atom_beyond_those_A": 3.27, "Voronoi_volume_A3": 13.7, "Bader_charge_e": -0.75}, "top_over_its_two_ends_eV": {"r²SCAN": [0.48, 0.15]}, "top_over_the_lowest_form_eV": {"r²SCAN": 0.71}}, {"hop": 3, "between_forms": ["one that isn't listed", "one that isn't listed"], "atoms_that_move_A": [["Cu", 2.73], ["Cu", 2.31]], "Cu_at_the_top": {"height_A": -1.11, "neighbours_A": {"Cu": [2.31, 2.36, 2.42, 2.45, 2.51, 2.76], "Ti": [2.52, 2.85]}, "next_atom_beyond_those_A": 3.1, "Voronoi_volume_A3": 13.4, "Bader_charge_e": -0.35}, "top_over_the_lowest_form_eV": {"r²SCAN": 0.71}}, {"hop": 4, "between_forms": ["E", "F"], "atoms_that_move_A": [["Cu", 1.14], ["Cu", 0.98], ["As", 0.9], ["Cu", 0.83]], "As_at_the_top": {"height_A": -0.96, "neighbours_A": {"Cu": [2.46, 2.48, 2.49, 2.5, 2.54, 2.71], "Ti": [2.62, 2.7, 2.76]}, "next_atom_beyond_those_A": 3.05, "Voronoi_volume_A3": 13.7, "Bader_charge_e": -0.75}, "top_over_its_two_ends_eV": {"r²SCAN": [0.35, 0.18]}}], "lowest_route_along_[-101]": {"highest_hop": 4}, "lowest_route_along_[1-21]": {"highest_hop": 4}}, {"defect": "As as an interstitial, or on a site beside an interstitial Cu atom", "no_result": "No form of it was relaxed at the interface in an otherwise unchanged host."}], "result": {"in the perfect crystal": {"carried_in_r²SCAN_by": "As in place of Cu, with one Cu vacancy", "activation_energy_eV": {"r²SCAN": 1.64, "PBEsol": 1.78, "RPBE": 1.43}}, "along [-101]": {"carried_in_r²SCAN_by": "As in place of Cu, with one Cu vacancy", "activation_energy_eV": {"r²SCAN": 1.2, "PBEsol": 1.35, "RPBE": 1.09}}, "along [1-21]": {"carried_in_r²SCAN_by": "As in place of Cu, with one Cu vacancy", "activation_energy_eV": {"r²SCAN": 1.2, "PBEsol": 1.35, "RPBE": 1.09}}, "segregation_energy_eV_negative_if_bound": {"r²SCAN": -0.73, "PBEsol": -0.71, "RPBE": -0.67}, "with_the_segregation_energy_counted": {"about": "That difference plus the segregation energy is the change in the activation energy of the flux of As, while it's dilute and in equilibrium with the perfect crystal. A strongly bound one soon fills its sites, and then gains less.", "easiest_direction_less_the_perfect_crystal_eV": {"r²SCAN": -1.17, "PBEsol": -1.14, "RPBE": -1.01}, "agreement": "The methods agree on the sign. In r²SCAN, PBEsol and RPBE that flux has a lower activation energy along the interface. They span 0.16 eV, or 14% of the largest."}, "log10_rates": {"about": "The common logarithm of (kT/h) exp(−E/kT), per second, with that activation energy as E. The prefactor is assumed, and entropies and correlation are left out, so it may be off by a few powers of ten.", "at_100_C": {"easiest direction": {"r²SCAN": -3.3, "PBEsol": -5.3, "RPBE": -1.8, "spread": 3.5}, "perfect crystal": {"r²SCAN": -9.3, "PBEsol": -11.2, "RPBE": -6.4, "spread": 4.8}}, "at_400_C": {"easiest direction": {"r²SCAN": 4.2, "PBEsol": 3.0, "RPBE": 5.0, "spread": 2.0}, "perfect crystal": {"r²SCAN": 0.9, "PBEsol": -0.2, "RPBE": 2.4, "spread": 2.6}}}}, "structures": {"of": "As in place of Cu, with one Cu vacancy, at the interface, relaxed in r²SCAN", "cell_A": [[7.5849, 4.3791, 0.0], [-7.5849, 4.3791, 0.0], [0.0, 0.0, 24.2582]], "interface_at_z_A": 12.13, "symbols": "N N N Ti Ti Ti N N N Ti Ti Ti N N N Ti Ti Ti Cu Cu Cu Cu Cu Cu Cu Cu Cu Cu Cu Cu Ti Ti Ti N N N Ti Ti Ti N N N Ti Ti Ti Ti Ti Ti N N N Ti Ti Ti N N N Ti Ti Ti Ti Ti Ti N N N Ti Ti Ti N N N Ti Ti Ti Cu Cu Cu Cu Cu Cu Cu Cu Cu Cu Cu Cu Cu Cu Cu Cu Cu Cu Cu Cu Cu Cu Cu Cu Cu Cu Cu Cu Cu Cu Cu Cu Cu Cu Cu Cu Cu Cu Cu Cu Cu Cu Cu Cu Cu Cu Cu Cu Cu Cu Cu Cu Cu Cu Cu Cu Cu Cu Cu Cu Cu Cu Cu Cu Cu Cu Cu Cu Cu Cu As", "lowest_form_A": [[-1.7, 2.94, 19.38], [0.83, 1.48, 19.42], [3.36, 0.02, 19.42], [2.54, 1.51, 20.56], [-2.52, 4.37, 20.56], [-0.04, 2.94, 20.56], [-4.22, 7.32, 19.38], [-1.7, 5.86, 19.42], [0.83, 4.4, 19.42], [0.01, 5.89, 20.56], [-5.05, 8.75, 20.56], [-2.57, 7.32, 20.56], [0.83, 7.32, 19.38], [3.36, 5.86, 19.42], [5.89, 4.4, 19.42], [5.06, 5.89, 20.56], [0.01, 8.75, 20.56], [2.49, 7.32, 20.56], [0.97, 2.94, 22.84], [2.03, 0.63, 22.84], [4.56, 0.86, 22.84], [-1.7, 2.94, 22.77], [-1.56, 7.32, 22.84], [-0.5, 5.01, 22.84], [2.03, 5.24, 22.84], [-4.22, 7.32, 22.77], [3.5, 7.32, 22.84], [4.56, 5.01, 22.84], [7.08, 5.24, 22.84], [0.83, 7.32, 22.77], [2.53, 1.48, 13.29], [-2.57, 4.39, 13.17], [0.01, 2.97, 13.17], [-0.84, 1.49, 14.38], [1.68, 0.02, 14.44], [1.67, 2.94, 14.42], [3.37, 0.02, 15.63], [-1.69, 2.94, 15.6], [0.83, 1.49, 15.63], [-0.01, 0.02, 16.91], [-0.02, 2.94, 16.9], [2.52, 1.48, 16.91], [1.67, 2.94, 18.18], [-0.85, 1.48, 18.18], [1.68, 0.02, 18.18], [0.0, 5.89, 13.29], [-5.06, 8.77, 13.29], [-2.54, 7.32, 13.29], [-3.38, 5.85, 14.42], [-0.86, 4.4, 14.38], [-0.86, 7.32, 14.44], [0.83, 4.39, 15.63], [-4.22, 7.32, 15.65], [-1.7, 5.85, 15.63], [-2.53, 4.39, 16.9], [-2.54, 7.32, 16.91], [-0.01, 5.86, 16.91], [-0.86, 7.32, 18.18], [-3.38, 5.85, 18.18], [-0.85, 4.4, 18.18], [5.07, 5.83, 13.17], [0.01, 8.75, 13.29], [2.49, 7.31, 13.29], [1.68, 5.85, 14.44], [4.21, 4.4, 14.42], [4.21, 7.3, 14.38], [5.89, 4.4, 15.63], [0.84, 7.32, 15.67], [3.37, 5.86, 15.63], [2.52, 4.4, 16.91], [2.52, 7.32, 16.91], [5.05, 5.86, 16.9], [4.2, 7.32, 18.18], [1.68, 5.85, 18.18], [4.21, 4.4, 18.18], [2.12, 2.19, 0.66], [3.37, 0.02, 0.66], [0.81, 0.01, 0.66], [-0.42, 2.24, 0.66], [3.38, 1.48, 2.72], [2.09, 3.66, 2.73], [-0.44, 3.67, 2.74], [0.84, 1.48, 2.73], [-0.42, 0.76, 4.81], [-1.69, 2.94, 4.84], [0.83, 2.94, 4.8], [2.12, 0.74, 4.79], [0.87, 0.02, 6.84], [-0.43, 2.21, 6.93], [2.11, 2.22, 6.82], [3.39, 0.0, 6.88], [-0.37, 3.66, 9.07], [0.93, 1.48, 8.89], [3.34, 1.48, 8.89], [2.12, 3.7, 8.9], [1.92, 2.66, 11.07], [2.48, 0.27, 11.06], [-0.02, 1.14, 11.05], [-0.41, 6.57, 0.66], [0.83, 4.4, 0.66], [-1.72, 4.39, 0.66], [-2.95, 6.62, 0.66], [0.84, 5.85, 2.73], [-0.43, 8.05, 2.73], [-2.96, 8.06, 2.72], [-1.69, 5.86, 2.73], [-2.95, 5.12, 4.8], [-4.22, 7.32, 4.77], [-1.69, 7.33, 4.79], [-0.44, 5.13, 4.81], [-1.69, 4.39, 6.94], [-2.96, 6.59, 6.82], [-0.43, 6.61, 6.84], [0.82, 4.39, 6.88], [-2.93, 8.02, 8.89], [-1.73, 5.93, 8.89], [0.76, 5.88, 8.91], [-0.36, 8.11, 8.91], [-1.46, 7.88, 11.06], [-0.97, 5.27, 11.05], [-3.26, 6.2, 11.07], [4.65, 6.57, 0.66], [5.89, 4.4, 0.66], [3.33, 4.39, 0.66], [2.11, 6.62, 0.66], [5.9, 5.86, 2.74], [4.63, 8.04, 2.74], [2.1, 8.05, 2.73], [3.36, 5.86, 2.73], [2.09, 5.12, 4.79], [0.84, 7.32, 4.77], [3.37, 7.31, 4.81], [4.63, 5.14, 4.8], [3.37, 4.39, 6.82], [2.09, 6.57, 6.84], [4.64, 6.59, 6.93], [5.9, 4.42, 6.88], [2.13, 7.96, 8.91], [3.32, 5.78, 8.89], [5.87, 5.82, 9.07], [4.62, 8.1, 9.07], [3.5, 6.77, 11.05], [3.84, 4.32, 11.07], [1.49, 5.04, 11.06], [0.84, 7.32, 11.06], [-1.69, 2.93, 11.11]], "top_of_the_easiest_route_A": [[-1.7, 2.94, 19.38], [0.83, 1.48, 19.42], [3.36, 0.02, 19.42], [2.54, 1.51, 20.56], [-2.52, 4.37, 20.56], [-0.04, 2.94, 20.56], [-4.22, 7.32, 19.38], [-1.7, 5.86, 19.42], [0.83, 4.4, 19.42], [0.01, 5.89, 20.56], [-5.05, 8.75, 20.56], [-2.57, 7.32, 20.56], [0.83, 7.32, 19.38], [3.36, 5.86, 19.42], [5.89, 4.4, 19.42], [5.06, 5.89, 20.56], [0.01, 8.75, 20.56], [2.49, 7.32, 20.56], [0.97, 2.94, 22.84], [2.03, 0.63, 22.84], [4.56, 0.86, 22.84], [-1.7, 2.94, 22.77], [-1.56, 7.32, 22.84], [-0.5, 5.01, 22.84], [2.03, 5.24, 22.84], [-4.22, 7.32, 22.77], [3.5, 7.32, 22.84], [4.56, 5.01, 22.84], [7.08, 5.24, 22.84], [0.83, 7.32, 22.77], [2.53, 1.5, 13.27], [-2.55, 4.37, 13.21], [-0.03, 2.94, 13.24], [-0.86, 1.47, 14.39], [1.68, 0.02, 14.42], [1.66, 2.93, 14.45], [3.36, 0.01, 15.63], [-1.7, 2.93, 15.61], [0.83, 1.47, 15.64], [-0.02, 0.02, 16.91], [-0.02, 2.93, 16.91], [2.52, 1.47, 16.91], [1.67, 2.94, 18.19], [-0.85, 1.48, 18.18], [1.68, 0.02, 18.18], [0.0, 5.88, 13.28], [-5.08, 8.74, 13.31], [-2.56, 7.3, 13.29], [-3.38, 5.84, 14.43], [-0.86, 4.4, 14.4], [-0.86, 7.31, 14.44], [0.82, 4.39, 15.65], [-4.23, 7.31, 15.66], [-1.7, 5.84, 15.64], [-2.54, 4.39, 16.9], [-2.54, 7.32, 16.91], [-0.01, 5.86, 16.91], [-0.86, 7.32, 18.18], [-3.38, 5.85, 18.18], [-0.85, 4.4, 18.18], [5.06, 5.82, 13.12], [-0.01, 8.75, 13.28], [2.49, 7.3, 13.25], [1.68, 5.85, 14.43], [4.2, 4.39, 14.42], [4.2, 7.29, 14.38], [5.88, 4.4, 15.63], [0.84, 7.31, 15.65], [3.37, 5.86, 15.62], [2.52, 4.4, 16.91], [2.52, 7.31, 16.91], [5.05, 5.86, 16.9], [4.2, 7.32, 18.18], [1.68, 5.85, 18.19], [4.21, 4.4, 18.18], [2.14, 2.21, 0.66], [3.38, 0.04, 0.66], [0.83, 0.03, 0.66], [-0.4, 2.26, 0.66], [3.41, 1.52, 2.72], [2.13, 3.7, 2.73], [-0.4, 3.71, 2.74], [0.88, 1.52, 2.72], [-0.36, 0.81, 4.8], [-1.64, 2.99, 4.83], [0.88, 2.99, 4.8], [2.16, 0.81, 4.78], [0.94, 0.09, 6.84], [-0.36, 2.28, 6.9], [2.18, 2.29, 6.84], [3.45, 0.09, 6.86], [-0.35, 3.75, 8.96], [0.97, 1.56, 8.9], [3.46, 1.58, 8.88], [2.2, 3.78, 8.96], [2.39, 0.55, 10.96], [-0.17, 1.14, 11.03], [-1.58, 3.12, 11.08], [-0.39, 6.59, 0.66], [0.85, 4.42, 0.66], [-1.7, 4.41, 0.66], [-2.93, 6.64, 0.66], [0.88, 5.9, 2.73], [-0.39, 8.09, 2.73], [-2.92, 8.1, 2.72], [-1.65, 5.9, 2.72], [-2.9, 5.18, 4.79], [-4.16, 7.38, 4.78], [-1.63, 7.38, 4.78], [-0.37, 5.18, 4.8], [-1.62, 4.48, 6.88], [-2.88, 6.67, 6.82], [-0.35, 6.68, 6.84], [0.9, 4.46, 6.88], [-2.82, 8.13, 8.88], [-1.62, 6.01, 8.9], [0.87, 5.97, 8.91], [-0.29, 8.21, 8.91], [-1.45, 7.81, 11.04], [-0.56, 5.3, 10.94], [-2.94, 5.78, 11.06], [4.67, 6.59, 0.66], [5.91, 4.42, 0.66], [3.35, 4.41, 0.66], [2.13, 6.64, 0.66], [5.93, 5.9, 2.74], [4.66, 8.08, 2.74], [2.14, 8.09, 2.73], [3.4, 5.9, 2.73], [2.15, 5.18, 4.8], [0.9, 7.38, 4.78], [3.42, 7.37, 4.81], [4.68, 5.19, 4.81], [3.43, 4.47, 6.87], [2.18, 6.64, 6.85], [4.7, 6.67, 6.92], [5.98, 4.49, 6.86], [2.23, 8.06, 8.89], [3.45, 5.89, 8.97], [5.94, 5.96, 9.03], [4.73, 8.19, 9.01], [3.66, 7.2, 11.01], [3.84, 3.93, 11.1], [1.95, 5.41, 11.05], [0.88, 7.48, 11.06], [1.58, 2.9, 11.16]]}, "run_times": ["search for forms and paths on the learned potential PET-MAD, 23 runs (107 to 148 atoms): 2 to 4,017 s each on 8 vCPUs (AMD EPYC, Intel Xeon).", "search for forms and paths on the learned potential PET-MAD, 3 runs (146 to 148 atoms): 3 to 1,598 s each on 16 vCPUs (AMD EPYC).", "force constants on the learned potential PET-MAD, from which DFT's optimiser starts, 13 runs (146 to 148 atoms): 86 to 274 s each on 8 vCPUs (AMD EPYC, Intel Xeon).", "r²SCAN relaxations of forms, paths and saddles in the DFT code, 23 runs (146 to 148 atoms): 12 to 251 s each on one H100.", "r²SCAN single point, with a search for lower electronic states, in the DFT code, 16 runs (107 to 147 atoms): 38 to 81 s each on one H100.", "PBEsol stresses of the perfect crystal, for its lattice, in the DFT code (1 atoms): 4 s on 16 vCPUs (AMD EPYC).", "PBEsol single point, with a search for lower electronic states, in the DFT code, 9 runs (107 to 147 atoms): 24 to 41 s each on one H100.", "RPBE stresses of the perfect crystal, for its lattice, in the DFT code (1 atoms): 5 s on 16 vCPUs (AMD EPYC).", "RPBE single point, with a search for lower electronic states, in the DFT code, 9 runs (107 to 147 atoms): 26 to 41 s each on one H100.", "r²SCAN single point, with a search for lower electronic states, in the DFT code (147 atoms): 46 s on one H200.", "PBEsol single point, with a search for lower electronic states, in the DFT code (147 atoms): 26 s on one H200.", "RPBE single point, with a search for lower electronic states, in the DFT code (147 atoms): 28 s on one H200.", "r²SCAN relaxations of forms, paths and saddles in the DFT code, 4 runs (107 to 108 atoms): 261 to 684 s each on 8 vCPUs (AMD EPYC 9755)."]}